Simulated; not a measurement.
{"formula": "Rb2Pd3Se4", "space_group": "Fddd", "property": "point defect", "of": {"defect": "Pd vacancy", "site": ["Pd", "8a", 0.125, 0.125, 0.125]}, "method": {"name": "r²SCAN+rVV10 supercell at one k-point, searched from several starting structures in PBEsol, corrected for its size, and set against HSE06's band edges", "program": "VASP 6.6.1, with our DFT code for the band edges and the permittivity, and pydefect 0.10.1 for the correction"}, "notes": ["Charges from +2 to −2 were calculated, in a supercell of 54 atoms whose images lie 11.0 Å apart. There, at one mean-value k-point, away from Γ, VASP relaxed 27 defect structures with PBEsol, and then, with r²SCAN+rVV10, the best at each charge that the defect held. A relaxation stops, often at its first step in the second functional, once it is predicted to gain under 4 meV more in the first or 8 meV in the second, and that gain is counted. One that runs out of steps may have up to 50 meV left. The size correction (after Kumagai and Oba) uses a static permittivity of 8.7 to 10.7 by axis. Of two sites it is on the one that is lowest at a charge of −2, by 0.08 eV in PBEsol. Its other charges were started only there, and on another site its levels may differ."], "caution": "Some of these results are doubtful; see the notes after them.", "structure": {"origin_choice": 2, "cell": {"a": 6.36, "b": 11.051, "c": 26.861}, "sites": [["Rb", "16g", 0.125, 0.125, 0.5502], ["Pd", "8a", 0.125, 0.125, 0.125], ["Pd", "16g", 0.125, 0.125, 0.3746], ["Se", "32h", 0.1217, 0.2914, 0.0637]], "relaxed_in": "r²SCAN+rVV10", "starting_structure": "a calculated one from the Materials Project"}, "values": {"host_band_gap_eV": 1.63, "stable_charges": [1, 0, -1, -2], "transition_levels": [{"charges": "+1/0", "above_valence_band_eV": 0.31, "below_conduction_band_eV": 1.32}, {"charges": "0/-1", "above_valence_band_eV": 0.79, "below_conduction_band_eV": 0.84}, {"charges": "-1/-2", "above_valence_band_eV": 1.24, "below_conduction_band_eV": 0.39}], "formation_energy_with_fermi_level_at_valence_band_top_eV": {"+2": 0.98, "+1": 0.89, "0": 1.2, "-1": 1.99, "-2": 3.23}, "formation_energy_with_fermi_level_in_mid_gap_eV": 1.17, "growth_for_these_energies": {"favours_the_defect": "most", "chemical_potentials_from_elements_at_0_K_eV": {"Pd": -0.8}, "in_equilibrium_with": ["solid PdSe₂ (structure by analogy)", "solid Rb₂Se₃ from the Materials Project"]}, "opposite_growth": {"chemical_potentials_from_elements_at_0_K_eV": {"Pd": 0.0}, "in_equilibrium_with": ["elemental Pd"], "adds_to_formation_energy_eV": 0.8}, "unpaired_electrons": {"+1": 1, "0": null, "-1": 1, "-2": 0}, "capture_of_a_carrier": {"charge_before": 0, "captures": "electron", "zero_phonon_line_eV": 0.84, "relaxation_energy_eV": 0.29, "mean_phonon_energy_meV": 9, "huang_rhys_factor": 31.4, "classical_barrier_to_nonradiative_capture_eV": 0.26, "emission_peak_if_radiative_eV": 0.55, "emission_width_at_300_K_eV": 0.29}}, "ground_state": {"method": "r²SCAN+rVV10", "program": "our DFT code", "energy_above_hull_meV_per_atom": 0, "magnetic_order": "none"}, "notes_on_the_results": {"notes": ["Aligned by the mean electrostatic potential, HSE06's valence-band top lies 0.32 eV below r²SCAN+rVV10's, and its conduction-band bottom 0.27 eV above r²SCAN+rVV10's, whose gap is 1.04 eV with the supercell's settings. Unless it is said below, a deep level stays put while those edges move, so its depth changes by that edge's shift.", "At a charge of −2, its 4 nearest Se (at first 2.47 Å away) move about 0.2 Å outwards. At a charge of −1, with one unpaired electron and 66% of the atoms' spin on two Se and four Pd, its 4 nearest Se (at first 2.47 Å away) move about 0.1 Å outwards. At a charge of 0, with two unpaired electrons and 66% of the atoms' spin on four Se, its 4 nearest Se (at first 2.47 Å away) move about 0.1 Å inwards. At a charge of +1, with one unpaired electron and 70% of the atoms' spin on two Se, its 4 nearest Se (at first 2.47 Å away) move by 0.1 to 0.5 Å inwards, and two Se have formed a bond of 2.56 Å.", "At a charge of 0 the defect can capture an electron from the conduction-band bottom, which frees 0.84 eV. The atoms then move, by 7.9 amu^½ Å in mass-weighted distance, and give 0.29 eV to phonons, so the emission peaks at 0.55 eV. Of that relaxation, 0.04 eV is the correction for the cell's size, mostly for the ions' polarisation beyond it. The motion and its forces are only those within the cell. By the forces that set off that motion, the phonons' mean energy is 9 meV, and so the Huang–Rhys factor is 31. That makes the band 0.12 eV wide at half its height in the cold, and 0.29 eV at 300 K. The two states' parabolas cross 0.26 eV up, which is the classical barrier to capture without light. Any error in HSE06's gap passes into these energies. Stiff modes rule the phonons' mean energy, so the Huang–Rhys factor is a lower bound. In our tests in GaN, this method's emission peaks were 0.15 to 0.9 eV too low.", "At a charge of 0 or above, the vacancy's holes can bond the anions around it in many ways. So further starting structures brought those anions together, or moved one towards the empty site. The most promising new structures, if any, were also relaxed in r²SCAN+rVV10, and count where it finds them clearly lower. A still lower one isn't ruled out. The spin isn't settled, since with no unpaired electrons the charge of 0 lies only about 0.04 eV higher than with two.", "These further numbers aren't settled. At a charge of −1 the search for a trapped hole found one that is bound by 1.20 eV, but only 18% of it lies on its leading atom. The distortion that traps the hole costs 0.10 eV, so that its light would peak at 0.33 eV.", "With the Fermi level less than 0.02 eV below the conduction-band bottom its energy is below zero, so it would form until it had pushed the Fermi level back.", "At a charge of +2, where it isn't stable, the last carriers may be the band's own, which only so small a cell holds near the defect. The level (+1/0) lies inside r²SCAN's own valence band, and would leave the gap if it moved with that edge to HSE06's. Each charge's spin was chosen at a k-point that splits degenerate levels, and in PBEsol unless another came close there, so a higher one may be the true one.", "The remaining notes are on the crystal's structure and ground state.", "At its size, the gap in r²SCAN+rVV10 is typically 20 to 40% too narrow, by our tests, and can be under half the real one."], "on_the_method": {"known_error": "This sort of defect wasn't checked systematically, but donors' levels deeper than 0.1 eV were 0.4 eV from measured ones on average, and anion vacancies' 0.6 eV; formation energies were 0.5 eV off for Schottky and Frenkel pairs, nearly all in halides, and a like calculation of neutral oxygen vacancies was 0.8 eV off."}}, "run_times": {"this_property": ["Our DFT code, r²SCAN single point, 2 runs (18 atoms): 17 s (20 k-points) and 32 s (96 k-points) on 4 vCPUs (AMD EPYC).", "Our DFT code, r²SCAN single point with band energies, 3 runs (18 atoms, 20 k-points): from 12 s (bands at 34 k-points) to 15 s (bands at 43 k-points) on 16 vCPUs (AMD EPYC), summing to 40 s.", "Our DFT code, HSE06 single point with band energies (18 atoms, 50 k-points, bands at 4 k-points): 5.9 min on 32 vCPUs (AMD EPYC).", "Our DFT code, r²SCAN single point with band energies (18 atoms, 75 k-points, bands at 4 k-points): 14 s on 4 vCPUs (AMD EPYC).", "Our DFT code, r²SCAN DFPT Γ-point phonons, permittivity and Born charges with their ground state (18 atoms, 75 k-points, further k-points of its own for the field's response): 2.0 min on 16 vCPUs (AMD EPYC).", "pydefect, finite-size charge corrections, 30 runs: 1 to 3 s each on 4 vCPUs, summing to 62 s.", "Its runs, timed or not, include those on the perfect crystal, and any on an element, but not those behind its hull of competing phases."]}}